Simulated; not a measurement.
{"formula": "SrSnO2", "space_group": "Pmmn", "property": "quasiparticle band gap", "method": {"name": "G₀W₀ from r²SCAN, without phonons or spin–orbit coupling, but for the values that name the coupling", "program": "dft", "known_error": "In our tests on 25 oxides such as SnO₂, CaO and LaAlO₃, G₀W₀ from r²SCAN missed 12 measured band gaps by 0.4 eV on average, either way, and lay 0.3 above 13 edges of absorption."}, "notes": ["For the gap with spin–orbit coupling, each band edge is moved as the coupling moves it in r²SCAN.", "Excitons absorb light below this gap: by some tens of meV in a covalent semiconductor, by up to several tenths of an eV in an oxide, and by 1 to 4 eV where molecular ions or separate groups, such as NO₂⁻ or VO₄³⁻, hold them.", "The DFT code gives the quasiparticle levels, and our own scripts extrapolate them in plane waves and k-points and interpolate them onto a denser mesh of k-points.", "Coordinates of k are in the reciprocal axes of the conventional cell."], "values": {"band_gap_eV": 2.39, "gap_type": "indirect", "valence_top_at": "near k = (0.44, 0.02, 0)", "conduction_bottom_at": "zone-boundary point k = (0.5, 0.5, 0.5)", "least_direct_gap_eV": 2.46, "least_direct_gap_at": "near k = (0.44, 0.02, 0)", "numerical_error_eV": 0.06, "quasiparticle_weight_at_valence_top": 0.73, "quasiparticle_weight_at_conduction_bottom": 0.75, "gap_between_the_same_states_in_r²SCAN_eV": 1.35, "gap_between_the_same_states_with_bare_exchange_eV": 6.6, "band_gap_with_spin_orbit_eV": 2.39, "least_direct_gap_with_spin_orbit_eV": 2.46}, "structure": {"origin_choice": 2, "cell": {"a": 3.695, "b": 6.104, "c": 7.275}, "sites": [["Sr", "2a", 0.25, 0.25, 0.1135], ["Sn", "2a", 0.25, 0.25, 0.6348], ["O", "4e", 0.25, 0.0142, 0.8195]], "relaxed_in": "r²SCAN+rVV10", "starting_structure": "a calculated one from the Alexandria database"}, "ground_state": {"method": "r²SCAN+rVV10", "program": "dft", "energy_above_hull_meV_per_atom": 187, "band_gap_eV": 1.33, "band_gap_with_spin_orbit_eV": 1.33, "magnetic_order": "none"}, "notes_on_the_results": {"notes": ["G₀W₀ starts from r²SCAN without rVV10, whose gap on this structure is 1.34 eV.", "On 64 k-points, with the screening and the empty bands cut off at 100 eV, G₀W₀'s gap is an unconverged 2.22 eV. Extrapolating the mesh, from 32 and 64 points, changes that by 0.00 eV. Extrapolating the basis, by runs with harder PAW files and cutoffs of up to 260 eV on a coarser mesh, and by a remainder that is fitted to higher cutoffs in small cells, changes it by +0.16 eV. An edge lies between the mesh's points, where the correction is interpolated. The numerical error is about ±0.06 eV, mostly from the basis.", "Spin–orbit coupling changes r²SCAN's gap by under 0.02 eV."]}, "run_times": {"this_property": ["G₀W₀@r²SCAN quasiparticle energies with their ground state, 5 runs (8 atoms): from 7 s (6 k-points, 409 bands, 100 eV screening cutoff) to 51 s (6 k-points, 1,606 bands, 260 eV screening cutoff) on 4 vCPUs (AMD EPYC), summing to 1.8 min.", "G₀W₀@r²SCAN quasiparticle energies with their ground state (8 atoms, 64 k-points, 409 bands, 100 eV screening cutoff): 15 s on 16 vCPUs (AMD EPYC).", "r²SCAN+rVV10 single point with band energies, 2 runs (8 atoms, 60 k-points): 3 s (bands at 4 k-points) and 7 s (bands at 15 k-points) on 4 vCPUs (Intel Xeon 6975P-C).", "r²SCAN single point, 2 runs (8 atoms): 6 s (60 k-points) and 9 s (240 k-points) on 4 vCPUs (AMD EPYC).", "r²SCAN single point with band energies, 7 runs (8 atoms, 60 k-points): from 6 s (bands at 7 k-points) to 11 s (bands at 89 k-points) on 4 vCPUs, summing to 53 s.", "r²SCAN+SOC single point with band energies (8 atoms, 60 k-points, with a search for the band edges over many further k-points): 3 s on one H100 GPU.", "Together these used 16 vCPU-minutes and 3 s of an H100."]}}